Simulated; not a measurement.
{"material": "amorphous SiO₂/largely crystalline HfO₂ with an oxide layer of 75% Gd and 25% Ge", "family": "dipole layers between amorphous silica and largely crystalline hafnia", "design": {"dopant": "Ge", "codopant": "Gd", "share": 75}, "added_cations_1e14_per_cm2": {"Gd": 5.44, "Ge": 1.81}, "method": "Learned potentials made this structure. NEP89 quenched the two films, and PET-MAD relaxed them, and then, with every mass set to 25 u, melted the middle of the stack at 5000 K, held it at 3200 K for 4.5 ps, cooled it to 1400 K in 9 ps and then to 100 K, and relaxed it. r²SCAN in VASP at 420 eV (PAW, Γ point, dipole correction) then relaxed it for up to 12 steps, towards 0.12 eV/Å. Atoms tagged 0 stayed where the potentials put them, and those tagged 2 moved as one body. A threshold shift is the vacuum step of a blank, which is the same stack with a layer of HfO₂, less this stack's. The learned potential is poor for open 4f shells, so it melted Y in place of Gd, and only the DFT relaxation tells the two apart. There Gd is trivalent, with its 4f electrons held in the core, so their levels are left out of the gap. Our DFT code has no PAW file of Eu, Gd or Yb with 4f in the core, so VASP calculated these cells. The undoped ones are our DFT code's.", "check_against_measurements": "This method missed its check: for six elements, differences between mean shifts were 0.32 V off, where 0.25 was allowed and predicting no change gives 0.44. That supports a large change's direction, and not its size. The other quantities are unchecked. Measured with Gd alone, in other stacks: about −0.35 V from a cap of unknown dose, though +0.11 V without the gate's silicon overlayer (Caraveo-Frescas et al., Applied Physics Letters, 2012). No measured shift was compared for Ge.", "limits": "There is no silicon channel, gate metal or fixed charge, and the layer was put at the interface by hand. The potentials have no explicit long-range electrostatics. PET-MAD's energies favour large dipoles more than r²SCAN's do, so it probably exaggerates differences between layers. The slab's free faces can set its gap. The melt's height is fixed by an assumed volume for each oxide, which the added thickness mostly repeats.", "note": "This is one small glass. Its step scatters from glass to glass by 0.6 to 1.2 V, depending on the layer, so only the mean of many is a prediction. A state's shares are of its weight inside VASP's PAW spheres, and another division would give other shares.", "zero_of_the_shifts": "The blank only adds HfO₂ to HfO₂, which should shift nothing, yet its vacuum step lies 0.26 ± 0.05 V from that of the stack with no layer, for an unknown cause. So the zero of these shifts is unsure by about that much, and those from the blank were mostly more negative than the measured ones.", "threshold_shift_of_all_cells_V": {"mean": -0.382, "standard_error": 0.074, "cells": 127, "mean_from_the_stack_with_no_layer": -0.122}, "r2SCAN": {"vacuum_step_hafnia_less_silica_eV": -1.171, "slab_gap_eV": 3.638, "highest_filled_state_shares": {"Si": 0.0, "O": 0.9, "Hf": 0.1, "Gd": 0.0, "Ge": 0.0}, "lowest_empty_state_shares": {"Si": 0.01, "O": 0.34, "Hf": 0.13, "Gd": 0.37, "Ge": 0.14}, "threshold_shift_V": -0.608, "largest_force_left_eV_per_angstrom": 0.243, "dopants": {"Gd": {"effective_coordination_number": 5.55, "oxygen_bond_angstrom": 2.295, "share_of_its_oxygens_on_Si": 0.38, "share_of_its_oxygens_on_Hf": 0.62}, "Ge": {"effective_coordination_number": 4.24, "oxygen_bond_angstrom": 1.794, "share_of_its_oxygens_on_Si": 0.25, "share_of_its_oxygens_on_Hf": 0.5}}, "Si_O_Si_bridges": 42, "oxygens_on_one_Si": 12, "O_O_bonds": 0}, "structure_from_the_learned_potentials": {"cell_angstrom": [10.5, 10.5, 29.0], "elements": "Si O O Si O O O O O O O O O O Si O O O O Si O Si O Si O O O Si O O Si O Si Si O O O O O Si O O Si Si Si Si Si O O O O O O Si Si O O O Si Si Si Si O O O O O O Si Si O O O O O Hf O O Hf Hf O O O Hf Hf O Hf O Hf O O Hf O O O O O O O O O O Hf Hf O Hf O Hf Hf Hf O O Hf O O O O O O O O Hf O O O O O O Hf O O Hf O Hf Hf O Hf O Hf Hf Hf O O O O Gd O O Gd O O O Ge O Gd O Gd Gd O O O O O Gd Ge", "tags": "011000001100101101111111010100100110011011101011111001101100001100000110122221121212221222111222221221211121111121112211121121211222111122212122111111111111111111111", "positions_angstrom": [[5.218, 5.362, 7.836], [1.212, 6.666, 11.884], [8.495, 3.679, 9.311], [4.324, 3.213, 5.947], [1.137, 1.319, 5.763], [6.629, 0.207, 5.965], [0.399, 10.289, 7.917], [4.559, 6.758, 7.277], [0.596, 3.955, 9.421], [9.093, 2.247, 18.211], [2.836, 3.386, 5.305], [2.194, 7.564, 6.493], [0.957, 8.208, 9.711], [7.838, 1.337, 8.082], [1.704, 2.799, 9.228], [10.061, 6.056, 9.836], [4.456, 1.588, 6.076], [9.129, 9.427, 9.642], [3.882, 6.796, 11.777], [0.051, 2.911, 14.208], [5.136, 5.69, 9.427], [4.51, 9.698, 9.261], [2.431, 8.105, 13.67], [4.621, 2.918, 10.582], [0.028, 6.51, 5.344], [5.474, 2.522, 18.437], [10.154, 7.907, 7.498], [1.027, 6.685, 10.277], [5.563, 3.87, 5.071], [4.366, 4.037, 7.369], [0.778, 1.294, 11.711], [4.326, 9.26, 6.124], [7.028, 4.199, 5.773], [9.744, 4.703, 8.946], [7.767, 9.457, 11.933], [3.38, 8.829, 8.489], [7.637, 2.713, 5.981], [5.552, 8.804, 10.067], [3.633, 0.034, 10.33], [1.472, 2.885, 6.041], [2.451, 5.927, 9.789], [9.15, 2.147, 14.598], [9.032, 6.269, 16.94], [0.607, 7.782, 6.175], [2.525, 6.713, 12.856], [0.201, 0.11, 6.296], [8.742, 10.299, 10.987], [4.334, 4.348, 11.304], [10.128, 0.172, 11.781], [2.173, 0.767, 12.337], [4.428, 9.942, 12.835], [1.792, 2.91, 7.633], [9.182, 0.542, 5.984], [3.908, 5.709, 10.521], [7.606, 2.273, 9.418], [9.522, 5.233, 7.394], [6.038, 2.749, 9.75], [3.268, 2.818, 9.671], [10.381, 8.952, 8.73], [7.81, 1.194, 6.481], [5.103, 0.162, 6.517], [3.623, 8.076, 7.063], [1.029, 1.633, 10.141], [8.097, 1.275, 10.598], [5.194, 0.178, 8.125], [0.514, 9.245, 5.46], [6.644, 5.122, 7.068], [0.252, 3.848, 5.568], [9.777, 5.136, 5.807], [3.679, 0.531, 11.854], [0.393, 2.582, 12.651], [8.309, 4.967, 5.085], [0.195, 9.923, 20.065], [5.444, 8.499, 22.104], [5.445, 5.78, 21.92], [1.947, 7.035, 23.502], [1.946, 5.781, 21.92], [0.231, 1.966, 20.179], [8.994, 6.14, 19.907], [5.442, 1.779, 23.493], [7.198, 7.194, 20.075], [3.692, 0.486, 23.858], [7.275, 1.907, 20.035], [7.193, 9.617, 22.39], [0.194, 4.372, 22.408], [1.941, 3.254, 22.111], [1.856, 0.897, 16.316], [7.19, 2.926, 23.928], [8.94, 1.779, 23.496], [8.943, 3.258, 22.115], [5.955, 4.938, 17.949], [5.006, 3.498, 16.63], [8.614, 10.055, 18.204], [7.192, 8.181, 23.924], [1.937, 0.531, 21.907], [8.947, 5.786, 21.926], [8.94, 0.532, 21.907], [1.945, 8.501, 22.104], [3.795, 7.225, 19.961], [0.191, 2.926, 23.929], [5.442, 0.528, 21.906], [6.758, 10.432, 15.802], [3.693, 4.369, 22.4], [1.98, 0.849, 19.781], [0.086, 4.648, 20.301], [5.39, 5.923, 19.749], [3.695, 8.183, 23.923], [2.035, 6.039, 19.664], [7.299, 3.373, 18.614], [0.259, 3.384, 18.722], [2.19, 7.479, 18.07], [3.729, 4.782, 20.197], [5.444, 7.033, 23.503], [2.712, 10.386, 14.89], [3.713, 9.887, 20.204], [4.29, 9.053, 16.285], [7.19, 0.485, 23.863], [3.697, 5.738, 23.875], [7.259, 4.654, 20.23], [7.188, 9.893, 20.319], [1.258, 2.621, 15.29], [3.694, 9.618, 22.386], [0.194, 7.14, 19.752], [3.731, 5.006, 16.488], [7.194, 5.738, 23.88], [5.481, 10.207, 18.276], [8.944, 8.504, 22.112], [2.272, 10.13, 18.048], [9.021, 0.764, 19.845], [5.444, 3.253, 22.109], [0.202, 5.739, 23.883], [1.94, 1.779, 23.495], [3.57, 1.927, 20.157], [5.298, 1.083, 19.901], [7.123, 8.713, 18.747], [1.492, 4.846, 18.108], [0.195, 9.62, 22.388], [0.189, 0.484, 23.863], [8.946, 7.036, 23.508], [3.73, 8.665, 18.536], [7.193, 4.372, 22.405], [5.12, 7.864, 14.204], [3.691, 2.927, 23.924], [0.198, 8.182, 23.922], [4.24, 1.545, 16.304], [5.434, 6.472, 15.955], [8.653, 7.466, 18.013], [9.053, 4.957, 18.05], [1.595, 5.178, 15.791], [0.124, 10.464, 16.408], [1.648, 2.091, 18.051], [4.604, 1.861, 11.817], [5.215, 0.086, 16.509], [7.833, 6.062, 15.887], [0.306, 8.706, 18.038], [5.796, 4.478, 15.005], [5.936, 8.454, 12.086], [7.889, 4.057, 14.879], [10.156, 4.459, 14.547], [2.559, 5.53, 13.904], [5.517, 7.544, 18.084], [7.197, 2.888, 16.539], [10.483, 6.686, 16.43], [8.61, 0.925, 16.352], [3.721, 9.051, 14.368]]}, "structure_after_r2SCAN": {"cell_angstrom": [10.5, 10.5, 29.0], "elements": "Si O O Si O O O O O O O O O O Si O O O O Si O Si O Si O O O Si O O Si O Si Si O O O O O Si O O Si Si Si Si Si O O O O O O Si Si O O O Si Si Si Si O O O O O O Si Si O O O O O Hf O O Hf Hf O O O Hf Hf O Hf O Hf O O Hf O O O O O O O O O O Hf Hf O Hf O Hf Hf Hf O O Hf O O O O O O O O Hf O O O O O O Hf O O Hf O Hf Hf O Hf O Hf Hf Hf O O O O Gd O O Gd O O O Ge O Gd O Gd Gd O O O O O Gd Ge", "tags": "011000001100101101111111010100100110011011101011111001101100001100000110122221121212221222111222221221211121111121112211121121211222111122212122111111111111111111111", "positions_angstrom": [[5.218, 5.362, 7.836], [1.263, 6.734, 11.887], [8.48, 3.697, 9.301], [4.324, 3.213, 5.947], [1.137, 1.319, 5.763], [6.629, 0.207, 5.965], [0.399, 10.289, 7.917], [4.559, 6.758, 7.277], [0.575, 3.906, 9.433], [9.395, 2.34, 18.094], [2.836, 3.386, 5.305], [2.194, 7.564, 6.493], [0.965, 8.205, 9.698], [7.838, 1.337, 8.082], [1.738, 2.805, 9.223], [10.085, 6.036, 9.857], [4.456, 1.588, 6.076], [9.148, 9.444, 9.653], [3.92, 6.867, 11.693], [0.326, 2.991, 14.1], [5.151, 5.678, 9.42], [4.548, 9.672, 9.24], [2.554, 8.147, 13.675], [4.64, 2.944, 10.598], [0.028, 6.51, 5.344], [5.818, 2.573, 18.29], [10.154, 7.907, 7.498], [1.048, 6.691, 10.284], [5.563, 3.87, 5.071], [4.366, 4.037, 7.369], [0.908, 1.267, 11.672], [4.326, 9.26, 6.124], [7.028, 4.199, 5.773], [9.75, 4.696, 8.945], [7.867, 9.511, 11.978], [3.38, 8.829, 8.489], [7.637, 2.713, 5.981], [5.594, 8.752, 10.0], [3.735, 0.054, 10.31], [1.472, 2.885, 6.041], [2.454, 5.904, 9.789], [9.422, 2.223, 14.452], [9.3, 6.35, 16.818], [0.607, 7.782, 6.175], [2.617, 6.78, 12.81], [0.201, 0.11, 6.296], [8.804, 10.345, 10.992], [4.375, 4.38, 11.325], [10.195, 0.222, 11.764], [2.25, 0.636, 12.313], [4.588, 9.916, 12.758], [1.792, 2.91, 7.633], [9.182, 0.542, 5.984], [3.926, 5.716, 10.509], [7.616, 2.28, 9.413], [9.522, 5.233, 7.394], [6.058, 2.752, 9.772], [3.299, 2.886, 9.671], [10.381, 8.952, 8.73], [7.81, 1.194, 6.481], [5.103, 0.162, 6.517], [3.623, 8.076, 7.063], [1.146, 1.576, 10.098], [8.14, 1.304, 10.595], [5.194, 0.178, 8.125], [0.514, 9.245, 5.46], [6.644, 5.122, 7.068], [0.252, 3.848, 5.568], [9.777, 5.136, 5.807], [3.772, 0.503, 11.844], [0.662, 2.626, 12.548], [8.309, 4.967, 5.085], [0.503, 10.044, 19.944], [5.757, 8.645, 21.969], [5.758, 5.926, 21.784], [2.26, 7.181, 23.366], [2.259, 5.927, 21.784], [0.537, 2.073, 20.075], [9.29, 6.246, 19.782], [5.755, 1.925, 23.358], [7.513, 7.316, 19.978], [4.005, 0.632, 23.722], [7.598, 2.027, 19.914], [7.506, 9.763, 22.254], [0.507, 4.518, 22.272], [2.254, 3.4, 21.976], [2.145, 1.007, 16.237], [7.504, 3.073, 23.792], [9.254, 1.925, 23.36], [9.257, 3.404, 21.979], [6.241, 5.012, 17.846], [5.299, 3.568, 16.524], [8.907, 10.139, 18.098], [7.506, 8.327, 23.788], [2.25, 0.677, 21.771], [9.261, 5.932, 21.79], [9.254, 0.678, 21.771], [2.259, 8.647, 21.968], [4.087, 7.334, 19.862], [0.505, 3.072, 23.793], [5.755, 0.674, 21.77], [6.985, 10.506, 15.659], [4.007, 4.515, 22.264], [2.297, 0.96, 19.662], [0.358, 4.755, 20.19], [5.693, 6.04, 19.637], [4.008, 8.329, 23.787], [2.339, 6.153, 19.549], [7.606, 3.478, 18.488], [0.545, 3.475, 18.634], [2.51, 7.557, 17.953], [4.052, 4.902, 20.081], [5.758, 7.179, 23.367], [3.001, 10.462, 14.837], [4.019, 9.997, 20.092], [4.568, 9.085, 16.203], [7.504, 0.631, 23.727], [4.01, 5.884, 23.739], [7.578, 4.773, 20.098], [7.48, 10.022, 20.192], [1.531, 2.696, 15.181], [4.008, 9.764, 22.25], [0.493, 7.23, 19.613], [4.013, 5.058, 16.416], [7.508, 5.884, 23.744], [5.764, 10.287, 18.158], [9.258, 8.65, 21.976], [2.585, 10.229, 17.936], [9.33, 0.875, 19.716], [5.757, 3.4, 21.973], [0.515, 5.885, 23.748], [2.254, 1.925, 23.359], [3.895, 2.024, 19.989], [5.627, 1.18, 19.767], [7.418, 8.807, 18.652], [1.793, 4.922, 18.046], [0.509, 9.766, 22.252], [0.502, 0.631, 23.728], [9.26, 7.182, 23.373], [4.025, 8.763, 18.442], [7.507, 4.518, 22.27], [5.252, 7.841, 14.102], [4.005, 3.073, 23.788], [0.512, 8.328, 23.786], [4.493, 1.635, 16.215], [5.684, 6.546, 15.895], [8.911, 7.546, 17.886], [9.35, 5.043, 17.921], [1.852, 5.231, 15.719], [0.426, 10.59, 16.308], [1.926, 2.186, 17.945], [4.611, 1.889, 11.833], [5.455, 0.158, 16.396], [8.098, 6.128, 15.767], [0.596, 8.801, 17.884], [6.028, 4.55, 14.889], [6.102, 8.377, 12.013], [8.131, 4.137, 14.673], [10.435, 4.539, 14.426], [2.746, 5.556, 13.792], [5.808, 7.631, 18.027], [7.493, 3.0, 16.41], [10.751, 6.783, 16.314], [8.869, 0.99, 16.198], [3.909, 9.066, 14.312]]}, "run_times": ["melt and quench of 2 cells with the learned potential PET-MAD, 64 runs (165 atoms): 3,140 to 6,475 s each on 4 vCPUs (AMD EPYC, Intel Xeon).", "r²SCAN relaxation in VASP, 128 runs (165 atoms): 1,196 to 7,557 s each on 16 vCPUs (AMD EPYC, Intel Xeon).", "HSE06 single point in VASP, 4 runs (165 atoms): 1,632 to 2,377 s each on 16 vCPUs (AMD EPYC)."]}